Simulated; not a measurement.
{"formula": "K2NaRhF6", "space_group": "Fm-3m", "property": "elastic stiffness", "method": {"name": "r²SCAN, from the stresses under strains of about 1% with the atoms relaxed, at 0 K", "program": "dft", "known_error": "In our tests of r²SCAN on semiconductors and insulators without moments, the bulk modulus was typically 6% from the measured one (167 crystals), and the shear modulus 4%, mostly too high (57)."}, "notes": ["The constants are the independent ones, in Voigt's notation.", "The first three moduli are a polycrystal's, as Hill's means of Reuss's and Voigt's bounds, and they give the sound speeds and the Debye temperature. The hydrostatic bulk modulus is a single crystal's, in the limit of zero pressure. The minimum conductivity is Cahill's estimate of what vibrations alone would carry in the same solid fully disordered, at high temperature, and isn't the crystal's.", "An elastically stable crystal can still have unstable vibrations.", "The remaining notes are on the crystal's structure and ground state.", "In our tests on compounds of Rh, Ir, Pd, Pt or Au with oxygen or a halogen, the gap in r²SCAN was typically 30 to 50% narrower than HSE06's, which may itself be too wide."], "values": {"bulk_modulus_GPa": 52.0, "shear_modulus_GPa": 27.8, "young_modulus_GPa": 70.7, "poisson_ratio": 0.27, "elastically_stable": true, "elastic_constants_GPa": {"C11": 115, "C12": 20.6, "C44": 19.2}, "density_g_per_cm3": 3.66, "hydrostatic_bulk_modulus_GPa": 52.0, "bulk_modulus_bounds_GPa": [52.0, 52.0], "shear_modulus_bounds_GPa": [25.2, 30.3], "universal_anisotropy_index": 1.0, "bulk_over_shear_modulus": 1.87, "young_moduli_along_x_y_z_GPa": [108, 108, 108], "linear_compressibilities_along_x_y_z_per_TPa": [6.41, 6.41, 6.41], "longitudinal_sound_speed_km_per_s": 4.93, "transverse_sound_speed_km_per_s": 2.76, "mean_sound_speed_km_per_s": 3.07, "debye_temperature_K": 375, "minimum_lattice_thermal_conductivity_W_per_m_K": 0.98}, "measured": ["Measured: density 3.57 g/cm³ (elpasolite, powder)."], "structure": {"cell": {"a": 8.329}, "sites": [["K", "8c", 0.25, 0.25, 0.25], ["Na", "4a", 0, 0, 0], ["Rh", "4b", 0.5, 0.5, 0.5], ["F", "24e", 0.2626, 0, 0]], "relaxed_in": "r²SCAN", "starting_structure": "a measured one from the Crystallography Open Database"}, "ground_state": {"method": "r²SCAN", "program": "dft", "energy_above_hull_meV_per_atom": 0, "magnetic_order": "none"}, "run_times": {"this_property": ["r²SCAN relaxation in a fixed cell for the elastic constants, 2 runs (10 atoms, 5×5×5 k-mesh): 15 s (4 steps) and 16 s (3 steps) on 4 vCPUs (AMD EPYC)."]}}